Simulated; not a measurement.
{"material": "amorphous Ge₅₀Se₅₀", "family": "selector and phase-change alloys", "design": {"base": "Se", "second": "Ge", "second_percent": 50, "third": null, "third_percent": 0, "fourth": null, "fourth_percent": 0}, "nominal_atomic_percent": {"Ge": 50.0, "Se": 50.0}, "method": "One cell of this glass, which learned potentials quenched from the melt and DFT then relaxed. One cell's values scatter about the glass's. The melts were cooled under a load, which was chosen to bring six trial glasses near their measured densities. So fast a quench leaves more disorder than a real glass has, and the composition may really crystallise or unmix. VASP then calculated the cells in r²SCAN+rVV10 at one k-point, without spin. A cell counts as relaxed if no force is over 0.15 eV/Å. A learned potential proposes how the ions follow a strain or a field, and directions in which it slides are pinned. That can leave one cell's modulus a fifth too high. The moduli are Voigt's averages, an upper bound. Neighbours are counted within 0.4 Å of the sum of their covalent radii but not across four-membered rings, and their means are over the atoms. The mean bond length averages each kind of bond's median. The formation energy is from the elements' crystals and molecules, whose runs had their own cutoff and k-meshes, with no correction. The electrons' responses are plain r²SCAN's. The spectrum is of independent electrons on a finer mesh, with the empty bands raised by HSE06's shift. Tauc's line is fitted where α is 100,000 to 400,000 per cm. The index is at 1550 nm, from that spectrum alone. The index leaves out the defects' absorption, below the Tauc gap or under 0.25 eV in r²SCAN. A nearly gapless cell's index can be a fifth from the others'.", "check_against_measurements": {"summary": "Against measurements on chalcogenide films and glasses, this method's mean error, and its root-mean-square error in a change, were: density 3% low and 4% (32 cases, and 1 with no value); Young's modulus 14% low and 20% (32 cases); index 7% high and 11% (18 cases); dielectric constant κ 4% high and 24% (8 cases, and 2 with no value); Tauc gap 22% low and 29% (27 cases). Over amorphous materials of all sorts, they were 1% high and 2% for 50 bond lengths, and 1% high and 13% for 53 coordination numbers. Between like materials the Tauc gap did no better than predicting no change. There were too few cases to judge dielectric constant κ. No formation energy or thermal conductivity was compared.", "properties": {"density": {"bar": "met", "least_change_taken_as_resolved": "10%"}, "Young's modulus": {"bar": "missed, with an error in a change of 20%, against a bar of 13% and 44% for predicting no change", "least_change_taken_as_resolved": "22%"}, "refractive index": {"bar": "missed, with an error in a change of 11%, against a bar of 3.5% and 22% for predicting no change", "least_change_taken_as_resolved": "13%"}, "mean bond length": {"bar": "missed, with an error in a change of 2.7% among films, against a bar of 2% and 22% for predicting no change", "least_change_taken_as_resolved": "4%"}, "mean coordination number": {"bar": "missed, with an error in a change of 13% (15% among films), against a bar of 10% and 69% for predicting no change", "least_change_taken_as_resolved": "17%"}}, "failed": {"Tauc gap, between like materials": "an error in a change of 29%, against a bar of 9% and 24% for predicting no change"}}, "atoms_in_the_cell": {"Ge": 50, "Se": 50}, "density_g_per_cm3": 4.735, "youngs_modulus_gpa": 28.737, "mean_coordination": 3.08, "mean_bond_length_angstrom": 2.494, "formation_energy_ev_per_atom": -0.119, "static_dielectric_constant": 20.112, "refractive_index": 3.467, "tauc_gap_ev": 0.811, "bulk_modulus_gpa": 22.087, "shear_modulus_gpa": 11.198, "electronic_dielectric_constant": 10.739, "hse06_gap_between_levels_at_gamma_ev": 1.047, "failures": [], "structure_from_the_learned_potential": {"cubic_cell_side_angstrom": 13.81, "positions_angstrom": {"Ge": [[7.139, 7.591, 7.923], [4.423, 0.98, 0.726], [1.347, 11.3, 4.884], [3.977, 6.361, 10.981], [9.732, 8.074, 10.934], [4.029, 11.151, 1.908], [0.268, 5.824, 11.647], [11.958, 11.934, 3.996], [2.956, 12.175, 7.565], [0.644, 9.636, 2.179], [4.456, 3.411, 1.27], [11.226, 1.469, 5.074], [5.456, 2.479, 5.709], [9.097, 2.848, 7.898], [12.498, 0.117, 8.112], [13.096, 8.395, 13.372], [9.767, 12.301, 9.209], [3.652, 5.295, 7.015], [6.532, 4.985, 12.353], [13.047, 11.826, 11.517], [5.262, 11.743, 8.313], [1.216, 13.416, 8.877], [6.348, 10.201, 1.956], [11.724, 9.857, 5.675], [10.837, 4.963, 13.523], [6.193, 13.52, 3.598], [5.636, 12.786, 11.709], [11.172, 6.032, 6.946], [11.922, 8.61, 9.738], [11.942, 0.74, 1.158], [7.226, 8.973, 10.34], [2.517, 4.846, 0.523], [1.516, 4.791, 4.489], [3.84, 13.482, 2.792], [7.35, 10.992, 11.921], [10.398, 0.905, 11.354], [3.22, 12.402, 12.377], [11.527, 7.305, 3.15], [8.179, 0.077, 0.785], [5.105, 6.85, 1.193], [3.787, 8.45, 8.121], [4.23, 3.305, 3.7], [7.271, 3.95, 6.56], [7.052, 10.968, 6.667], [11.323, 3.914, 8.281], [8.886, 4.376, 11.486], [10.372, 3.725, 3.522], [13.14, 4.644, 0.906], [0.422, 3.131, 9.453], [8.971, 6.992, 6.239]], "Se": [[8.639, 10.155, 8.51], [4.754, 9.964, 9.904], [12.591, 2.854, 2.464], [6.275, 0.972, 12.907], [12.017, 5.366, 4.735], [6.638, 7.977, 2.702], [2.386, 0.564, 13.318], [6.498, 4.637, 1.008], [13.025, 13.459, 5.691], [0.185, 12.106, 2.615], [12.843, 0.306, 11.766], [1.125, 5.942, 2.24], [13.49, 8.65, 4.359], [1.572, 11.653, 10.696], [2.85, 13.162, 5.407], [1.977, 9.993, 7.371], [1.416, 5.259, 9.504], [6.228, 0.259, 5.937], [10.708, 7.468, 13.126], [3.742, 2.836, 7.262], [7.357, 1.562, 2.598], [12.126, 11.062, 9.326], [12.264, 10.722, 13.398], [9.765, 8.579, 4.568], [13.224, 2.622, 7.286], [3.027, 10.411, 13.664], [6.026, 5.368, 8.07], [12.705, 7.751, 7.601], [12.064, 3.519, 10.565], [2.894, 9.688, 3.452], [5.847, 13.706, 9.556], [4.055, 5.582, 4.451], [8.001, 10.198, 0.223], [9.65, 5.375, 1.796], [5.678, 8.848, 6.359], [8.038, 2.538, 10.024], [0.884, 3.397, 13.302], [2.089, 1.566, 9.953], [9.899, 1.755, 13.725], [4.543, 4.018, 11.519], [9.304, 6.005, 9.697], [7.542, 11.525, 3.547], [5.941, 7.347, 12.53], [2.002, 2.519, 3.663], [0.161, 8.409, 10.965], [8.054, 5.314, 4.786], [9.431, 12.203, 11.659], [2.356, 6.787, 12.87], [9.55, 0.802, 6.791], [10.467, 13.73, 3.159]]}}, "structure_relaxed_by_dft": {"cubic_cell_side_angstrom": 13.853, "positions_angstrom": {"Ge": [[7.224, 7.702, 7.863], [4.424, 0.986, 0.77], [1.293, 11.185, 4.904], [3.958, 6.297, 11.028], [9.815, 8.144, 10.944], [4.043, 11.218, 1.973], [0.301, 5.808, 11.719], [12.103, 12.023, 4.073], [3.003, 12.179, 7.6], [0.706, 9.679, 2.024], [4.395, 3.409, 1.326], [11.237, 1.512, 5.103], [5.41, 2.501, 5.759], [9.105, 2.876, 7.918], [12.578, 0.154, 8.112], [13.084, 8.317, 13.345], [9.945, 12.301, 9.237], [3.688, 5.352, 7.105], [6.523, 4.951, 12.443], [13.131, 11.848, 11.57], [5.318, 11.86, 8.378], [1.269, 13.482, 8.892], [6.346, 10.26, 2.012], [11.912, 9.795, 5.588], [10.762, 4.803, 13.465], [6.16, 13.58, 3.687], [5.564, 12.854, 11.771], [11.234, 6.076, 6.837], [12.052, 8.528, 9.668], [11.908, 0.7, 1.144], [7.281, 9.033, 10.325], [2.449, 4.822, 0.597], [1.569, 5.038, 4.597], [3.809, 13.555, 2.847], [7.312, 11.067, 11.919], [10.342, 0.875, 11.404], [3.182, 12.475, 12.496], [11.558, 7.182, 3.0], [8.159, 0.0, 0.905], [5.103, 6.898, 1.164], [3.913, 8.508, 8.077], [4.198, 3.366, 3.771], [7.269, 3.969, 6.568], [7.143, 11.147, 6.739], [11.318, 3.993, 8.223], [8.848, 4.44, 11.511], [10.343, 3.637, 3.451], [13.051, 4.762, 0.929], [0.411, 3.155, 9.518], [9.027, 7.044, 6.146]], "Se": [[8.743, 10.196, 8.518], [4.827, 9.991, 9.911], [12.565, 2.829, 2.391], [6.33, 0.943, 13.019], [12.064, 5.284, 4.673], [6.693, 8.009, 2.662], [2.334, 0.584, 13.456], [6.455, 4.627, 1.052], [13.135, 13.671, 5.661], [0.235, 12.128, 2.611], [12.846, 0.279, 11.779], [1.248, 6.063, 2.296], [13.53, 8.577, 4.142], [1.613, 11.682, 10.753], [2.849, 13.037, 5.376], [2.008, 9.976, 7.504], [1.517, 5.243, 9.58], [6.189, 0.286, 6.034], [10.684, 7.334, 13.084], [3.752, 2.882, 7.362], [7.38, 1.559, 2.701], [12.266, 11.044, 9.378], [12.32, 10.691, 13.416], [9.88, 8.578, 4.434], [13.276, 2.68, 7.328], [3.118, 10.439, 13.742], [6.083, 5.474, 8.062], [12.905, 7.649, 7.519], [12.049, 3.692, 10.493], [2.87, 9.693, 3.455], [5.637, 0.027, 9.653], [4.157, 5.654, 4.56], [7.907, 10.241, 0.205], [9.631, 5.324, 1.728], [5.749, 9.056, 6.307], [8.076, 2.561, 10.089], [0.778, 3.436, 13.378], [2.092, 1.58, 10.009], [9.842, 1.688, 13.797], [4.539, 3.953, 11.615], [9.265, 6.049, 9.734], [7.523, 11.577, 3.635], [6.026, 7.316, 12.546], [1.929, 2.696, 3.813], [0.204, 8.398, 11.0], [8.084, 5.288, 4.769], [9.452, 12.259, 11.695], [2.384, 6.761, 12.965], [9.64, 0.781, 6.916], [10.498, 13.753, 3.224]]}}, "run_times": ["melt and quench on a learned NEP in LAMMPS, and an anneal on PET-MAD-S 1.6, 6 runs (100 atoms): 1,397 to 1,467 s each on 4 vCPUs (AMD EPYC).", "r²SCAN+rVV10 relaxation in VASP, 6 runs (100 atoms): 383 to 1,181 s each on 16 vCPUs (AMD EPYC, Intel Xeon).", "r²SCAN response to a field in VASP, 4 runs (100 atoms): 1,326 to 2,323 s each on 16 vCPUs (AMD EPYC, Intel Xeon).", "r²SCAN+rVV10 force constants in VASP, 4 runs (100 atoms): 348 to 622 s each on 16 vCPUs (AMD EPYC, Intel Xeon).", "r²SCAN+rVV10 elastic constants in VASP, 6 runs (100 atoms): 581 to 1,309 s each on 16 vCPUs (Intel Xeon).", "HSE06 levels in VASP, 4 runs (100 atoms): 147 to 205 s each on 16 vCPUs (AMD EPYC, Intel Xeon).", "r²SCAN optical spectrum in VASP, 4 runs (100 atoms): 354 to 462 s each on 16 vCPUs (AMD EPYC, Intel Xeon)."]}